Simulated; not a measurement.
{"step": "H2O* + Br* → HBr* + OH*", "face": "β-Mo₂N(001)", "about": "Part of a network of reactions for the thermal atomic layer deposition of Mo2N on itself. The slab was cut from the crystal at rev-vdW-DF2's lattice (a = 4.244, c = 7.987 Å), and is 10.3 Å thick, with its lowest 67% of atoms held and Mo and N outermost. In rev-vdW-DF2 it had the lowest surface energy of 12 endings with the film's own formula, of 8 low-index faces that aren't polar, each in its smallest cell. In rev-vdW-DF2's tests of this slab with Cl, CO and an adatom, a finer k-mesh than the energies' moved an energy of adsorption by up to 0.03 eV (1.3%), a wider cell (where the site was the same) by 0.01 eV (0.4%), and more held layers by 0.01 eV (0.6%), where the percentages are of those energies' mean size. In rev-vdW-DF2 3.5% of the bulk crystal's phonon modes are imaginary, down to 125i cm⁻¹, so it may distort, though this slab didn't. By that functional's static energies this ending would take up more N wherever the film is stable, so a lone fragment here binds to a face that would probably be partly covered. Vibrations are taken on a rigid slab, so by the reduced mass the stretch of a bond to one of its N, other than H's, can be a quarter or more too low. The film is taken to be this form of the crystal, though it may grow in another, or be amorphous.", "method": "Plane-wave PAW DFT in our DFT code. rev-vdW-DF2 made the structures and vibrations, from starts that learned potentials proposed, and r²SCAN+rVV10, optB88-vdW and RPBE are single points on those structures. optB88-vdW is close kin to rev-vdW-DF2, so their agreement shows little, and RPBE has no dispersion, so it binds large fragments too weakly. A star marks what is adsorbed. Each fragment is alone in its cell on a clean face, where a film that grows is crowded and rough. Energies are electronic, with no zero-point energy unless they say so. The slab is Mo72N36, with its lowest 72 atoms held, in a cell of 1.08 nm² by 27.5 Å, with a dipole correction. Its k-mesh is 2×2 shifted for structures and 3×3 shifted for energies, which are extrapolated from a Gaussian smearing of 0.2 eV. Each energy had a search for lower electronic states. rev-vdW-DF2's also tested for a magnet, and the other methods have spin only where it found one. Wavenumbers are with the slab held still, so by the reduced mass the stretch of a bond to one of its atoms is too low, by up to about half where that atom is much the lighter. Reactants and products are each at their lowest found, and apart, from runs that aren't among those timed here. Atoms count as bonded within 1.22 times the sum of their covalent radii plus 0.1 Å, and hollows of different stacking aren't told apart.", "search": "The learned potential PET-MAD began 36 scans and 80 guesses with the bonds half made, and refined the lowest. DFT tried 1 of the lowest paths, and a lower one may exist. Moves between sites and conformers are taken to be faster than the step. One calculator jumped between all these structures, which is the likely cause of any warning on its trajectory's energy.", "known_errors": ["Against 15 barriers of small molecules on Ru, Rh, Ir and NiAl, derived from measurements (three are those of functionals that match molecular beams, one of them RPBE), the mean absolute error was 0.41 eV (46% of the mean size) in rev-vdW-DF2, 0.50 (55%) in r²SCAN+rVV10, 0.35 (39%) in optB88-vdW and 0.16 (18%) in RPBE. On average rev-vdW-DF2 put the 7 from the gas 0.56 eV (77%) too low, the 5 splittings on the surface 0.29 eV (31%) too low and the 3 recombinations 0.28 eV (22%) too high. In rev-vdW-DF2, 29 differences between them of over 0.2 eV (0.87 on average) were 58% off, and 86% had the right sign. So rev-vdW-DF2 missed our pass mark (0.2 eV and 25%, with differences under 50% off and 85% right in sign). RPBE met it. Trends between faces are barely tested. No measured case had a halogen, a precursor or a large ligand, or was on Mo or a silicide.", "A random 162 steps were searched again on PET-MAD alone, about three times as hard and from another seed. In rev-vdW-DF2 its top was over 0.1 eV lower (about 14% of a typical barrier) in 24, and that much higher in 11. Only 10 of the lower ones were converged saddles that lead to the products, and those were at most 0.5 eV lower.", "As a test of the program alone, VASP made r²SCAN+rVV10 single points on the same structures for 1099 steps of smaller fragments without spin. Its barriers differed from our DFT code's by a mean 0.004 eV (0.6% of their mean size), and by at most 0.03."], "outcome": "On the lowest proposed path DFT couldn't converge this step's saddle, so the barrier is only an estimate, which may be too high or too low. The top is no stationary point: DFT relaxed it with its reacting coordinates held where PET-MAD's path was highest, and with springs on any other bond within the adsorbate that was about to part. ", "reaction_energy_eV": {"rev-vdW-DF2": 1.55, "r²SCAN+rVV10": 1.66, "optB88-vdW": 1.51, "RPBE": 1.47, "range": "0.19 eV, 12% of their mean size (0.15 eV without RPBE)", "signs": "agree"}, "in_rev-vdW-DF2": {"apart": {"H2O*": "O to 1 Mo", "Br*": "Br to 4 Mo", "HBr*": "Br to 1 Mo", "OH*": "O to 2 Mo"}, "at_the_top": {"bonds_to_the_slab_Å": {"O1–Mo(s)": [1.98], "Br4–Mo(s)": [2.76]}, "own_bonds_Å": {"O1–H2": 0.97, "H3–Br4": 1.42}, "bader_charge_e": -0.57, "bader_charges_e": {"O1": -1.11, "H2": 0.53, "H3": 0.15, "Br4": -0.13}, "work_function_eV": {"clean": 4.15, "with_it": 3.95}, "d_band_centre_of_the_bonded_atoms_when_clean_eV": -0.35, "largest_move_of_a_slab_atom_Å": 0.11, "wavenumbers_cm-1": "291i 119i 59 82 98 189 253 389 501 736 2526 3649", "structure_Å": "O1 0.00 0.00 1.81; H2 -0.49 -0.74 2.22; H3 -1.67 1.79 2.70; Br4 -2.72 2.72 2.51; Mo(s) 0.08 -0.12 -0.16; Mo(s) -2.90 2.86 -0.23"}}, "notes": ["In rev-vdW-DF2, r²SCAN+rVV10, optB88-vdW, RPBE the top lies below the reactants or the products, so the barrier is only the rise to the higher of those."], "run_times": ["a search for a fragment's poses with the learned potential PET-MAD (111 atoms): 193 s on 16 vCPUs (Intel Xeon).", "a search for a step's saddles with the learned potential PET-MAD (112 atoms): 3,077 s on 16 vCPUs (AMD EPYC).", "rev-vdW-DF2 search for a saddle and its ends in our DFT code, with the learned potential PET-MAD choosing the steps (112 atoms): 9,370 s on 16 vCPUs (Intel Xeon).", "rev-vdW-DF2 relaxation of a slab in our DFT code (108 atoms): 56 s on 16 vCPUs (AMD EPYC).", "rev-vdW-DF2 single point on a slab in our DFT code, with a search for lower electronic states, 3 runs (108 to 112 atoms): 31 to 1,487 s each on 16 vCPUs (AMD EPYC, Intel Xeon).", "r²SCAN+rVV10 single point on a slab in our DFT code, with a search for lower electronic states, 2 runs (108 to 112 atoms): 227 to 656 s each on 16 vCPUs (AMD EPYC, Intel Xeon).", "optB88-vdW single point on a slab in our DFT code, with a search for lower electronic states, 2 runs (108 to 112 atoms): 85 to 95 s each on 16 vCPUs (AMD EPYC, Intel Xeon).", "RPBE single point on a slab in our DFT code, with a search for lower electronic states, 2 runs (108 to 112 atoms): 77 to 122 s each on 16 vCPUs (AMD EPYC, Intel Xeon).", "rev-vdW-DF2 force constants of an adsorbate by finite differences in our DFT code (112 atoms): 680 s on 16 vCPUs (AMD EPYC)."]}